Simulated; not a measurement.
{"formula": "Ba8IrAu2", "space_group": "C2/m", "property": "plasma frequency and Fermi velocity", "method": {"name": "r²SCAN+rVV10", "program": "The DFT code and BoltzTraP2 26.3.1", "known_error": "In our tests on 28 metals, its plasma frequencies missed the measured ones by 13% in the median and were mostly too high, most of all in the magnets Fe and FeSn, at 1.7 and 2.6 times the measured."}, "notes": ["BoltzTraP2 interpolated the bands from 2104 irreducible k-points. The sums over the Fermi surface are at 300 K, without spin–orbit coupling. The plasma frequency is Drude's, unscreened. All electrons are taken to have one mean free path λ, which isn't calculated. Correlations that make electrons heavier are left out.", "These are the figures of the magnetic order that is given, and can change much with that order."], "caution": "The crystal's structure or ground state is in some doubt; see the notes after the results.", "values": {"plasma_frequency_eV": 1.75, "rms_fermi_velocity_1e5_m_per_s": 2.76, "resistivity_times_mean_free_path_1e-16_ohm_m2": 47.3, "lowest_plasma_frequency_eV": 1.66, "highest_plasma_frequency_eV": 1.88, "resistivity_times_mean_free_path_along_best_axis_1e-16_ohm_m2": 42.2, "resistivity_times_mean_free_path_along_worst_axis_1e-16_ohm_m2": 50.5, "spin_polarisation_of_current_percent": -7}, "structure": {"cell": {"a": 15.128, "b": 9.138, "c": 7.828, "beta": 91.52}, "sites": [["Ba", "4i", 0.1212, 0, 0.3078], ["Ba", "4i", 0.3659, 0, 0.6495], ["Ba", "8j", 0.1165, 0.2364, 0.8417], ["Ir", "2a", 0, 0, 0], ["Au", "4i", 0.2606, 0, 0.9961]], "relaxed_in": "r²SCAN+rVV10", "starting_structure": "a calculated one from the Alexandria database"}, "ground_state": {"method": "r²SCAN+rVV10", "program": "dft", "energy_above_hull_meV_per_atom": null, "magnetic_order": "ferrimagnetic"}, "notes_on_the_results": {"notes": ["The plasma frequency is 1.88 eV at 2° from the normal to the ab plane, 1.69 at 2° from a and 1.66 along b, with a root mean square of 1.75.", "The resistivity times λ is 42.2 × 10⁻¹⁶ Ω m² at 3° from c, 50.0 at 3° from the normal to the bc plane and 50.5 along b, with a harmonic mean of 47.3.", "The mean plasma frequency is 1.19 eV for the majority spin and 1.28 eV for the minority spin, which add in squares. In these sums the two spins have 0.39 and 0.36 states per eV and atom, with root-mean-square velocities of 2.61 and 2.92 × 10⁵ m/s. With one relaxation time, the current's spin polarisation is 7%, in favour of the minority spin.", "The remaining notes are on the crystal's structure and ground state.", "The spin density's absolute value adds up to 2.27 μB per formula unit, and the moments within atomic spheres, without their signs, to 0.11. Before it's relaxed, this state lies 4.2 meV per atom below the one without spin, and 4.3 on a finer k-mesh. Another pattern of the spins is too close in energy to rank, so the pattern is in doubt, and with it the bands near the Fermi level. DFT often gives a metal weak moments that the real one lacks, so this one's may not be real.", "A further run with spin–orbit coupling ended with markedly other moments than the ground state's, which may or may not be the coupling's doing.", "The energy above the hull has no value, since the competing phases weren't searched for spins that no one atom holds, which could lower them too. The crystal's state without spin lies at least 51 meV per atom above the hull, by our list of measured and predicted phases in the same method, and perhaps much more. Another structure of this formula, one from Alexandria in space group C2/m too but with its atoms arranged differently, lies 16 meV per atom below the crystal's state without spin."]}, "run_times": {"this_property": ["r²SCAN+rVV10 single point with band energies (11 atoms, 192 k-points, bands at 40 k-points, spin-polarised): 11 min on 4 vCPUs (Intel Xeon).", "r²SCAN+rVV10 single point with band energies, 11 runs (11 atoms, 192 k-points, spin-polarised): from 2.0 min (bands at 105 k-points) to 5.6 min (bands at 279 k-points) on 16 vCPUs (Intel Xeon), summing to 40 min.", "BoltzTraP2, band interpolation and Boltzmann transport, 5 runs (11 atoms): from 5 s (14 bands, 279 irreducible k-points) to 27 s (14 bands, 2,104 irreducible k-points) on 4 vCPUs, summing to 52 s.", "Together these used 11 vCPU-hours."]}}